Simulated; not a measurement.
{"formula": "AlN", "space_group": "P6_3mc", "property": "point defect", "of": {"defect": "interstitial O"}, "method": {"name": "r²SCAN supercell at one k-point, searched from several starting structures in PBEsol, corrected for its size, and set against HSE06's band edges, with the energies of the states that are stable or nearly so from a larger supercell of 156 atoms", "program": "VASP 6.6.1, with our DFT code for the band edges and the permittivity, and pydefect 0.10.1 for the correction", "known_error": "This sort of defect wasn't checked systematically, but donors' levels deeper than 0.1 eV were 0.4 eV from measured ones on average, and anion vacancies' 0.6 eV; formation energies were 0.5 eV off for Schottky and Frenkel pairs, nearly all in halides, and a like calculation of neutral oxygen vacancies was 0.8 eV off; those tests had no larger supercell."}, "notes": ["Charges from +2 to −2 were calculated, in a supercell of 64 atoms whose images lie 9.6 Å apart. There, at one mean-value k-point, away from Γ, VASP relaxed 18 defect structures with PBEsol, and then, with r²SCAN, the best at each charge that the defect held. A relaxation stops, often at its first step in the second functional, once it is predicted to gain under 4 meV more in the first or 8 meV in the second, and that gain is counted. One that runs out of steps may have up to 50 meV left. The size correction (after Kumagai and Oba) uses a static permittivity of 7.7 to 9.1 by axis.", "N₂ and O₂ are taken as no richer than at 1000 K and 1 bar, and all else is at 0 K.", "The remaining notes are on the crystal's structure and ground state.", "The gap in r²SCAN is typically 20 to 30% too narrow, by our tests."], "caution": "The crystal's structure or ground state is in some doubt; see the notes after the results.", "structure": {"cell": {"a": 3.107, "c": 4.979}, "sites": [["Al", "2b", "1/3", "2/3", 0], ["N", "2b", "1/3", "2/3", 0.3816]], "relaxed_in": "r²SCAN", "starting_structure": "a measured one from the Crystallography Open Database"}, "values": {"host_band_gap_eV": 5.6, "stable_charges": [1, 0, -2], "transition_levels": [{"charges": "+1/0", "above_valence_band_eV": 1.21, "below_conduction_band_eV": 4.39}, {"charges": "0/-2", "above_valence_band_eV": 3.37, "below_conduction_band_eV": 2.23}], "formation_energy_with_fermi_level_at_valence_band_top_eV": {"+2": 4.18, "+1": 4.15, "0": 5.35, "-1": 9.18, "-2": 12.1}, "formation_energy_with_fermi_level_in_mid_gap_eV": 5.35, "growth_for_these_energies": {"favours_the_defect": "most", "chemical_potentials_from_elements_at_0_K_eV": {"O": -4.03}, "in_equilibrium_with": ["N₂ gas at 1000 K and 1 bar", "solid Al₂O₃ from the Materials Project"]}, "unpaired_electrons": {"+1": 1, "0": 0, "-2": 0}, "capture_of_a_carrier": {"charge_before": -2, "captures": "hole", "zero_phonon_line_eV": 2.92, "relaxation_energy_eV": 1.26, "mean_phonon_energy_meV": null, "huang_rhys_factor": null, "classical_barrier_to_nonradiative_capture_eV": null, "emission_peak_if_radiative_eV": 1.66, "emission_width_at_300_K_eV": 0.69}}, "ground_state": {"method": "r²SCAN", "program": "our DFT code", "energy_above_hull_meV_per_atom": 0, "magnetic_order": "none"}, "notes_on_the_results": {"notes": ["Aligned by the mean electrostatic potential, HSE06's valence-band top lies 0.67 eV below r²SCAN's, and its conduction-band bottom 0.02 eV above r²SCAN's, whose gap is 4.91 eV with the supercell's settings. Unless it is said below, a deep level stays put while those edges move, so its depth changes by that edge's shift.", "With r²SCAN, VASP also relaxed the states that are stable or nearly so in a larger supercell, of 156 atoms whose images lie 12.3 Å apart, and corrected them likewise. That changed their energies by −0.17 eV at +2, −0.07 eV at +1, +0.01 eV at 0, +0.10 eV at −1 and −0.05 eV at −2. The results include those changes, while the structures, the relaxation that follows a capture and any other state's energy are the first cell's. Counting from the valence-band top, the first cell alone gave (+1/0) at 1.12 eV; (0/−2) at 3.40 eV.", "The level (0/−2) takes more than one electron at once (negative U), and there the charge −1 lies 0.45 eV higher.", "At a charge of −2, it has 3 Al at 1.82 Å. At a charge of 0, it has 1 N at 1.47 Å and 1 Al at 1.75 Å. At a charge of +1, with one unpaired electron and 64% of the atoms' spin on one N, it has 1 N at 1.38 Å.", "From its element at 0 K, whatever else that would form, it costs 4.03 eV less.", "At a charge of −2 the defect can capture a hole from the valence-band top, which frees 2.92 eV. The atoms then rearrange, by 11.1 amu^½ Å in mass-weighted distance, and give 1.26 eV to phonons, so the emission peaks at 1.66 eV. Of that relaxation, 0.28 eV is the correction for the cell's size, mostly for the ions' polarisation beyond it. The motion and its forces are only those within the cell. An atom moves by 1.5 Å or more, so that distance is too long if a like site lies nearer. By the forces that set off that motion, the phonons' mean energy is 51 meV, and so the Huang–Rhys factor is 25. That makes the band 0.60 eV wide at half its height in the cold, and 0.69 eV at 300 K. The two states' parabolas cross 0.54 eV up, which is the classical barrier to capture without light. Any error in HSE06's gap passes into these energies. This capture is at the level (−1/−2), 2.92 eV above the valence-band top and 2.68 eV below the conduction-band bottom. That isn't among the levels above, since the state at a charge of −1 misses being stable by 0.45 eV where it comes nearest. In that state, with one unpaired electron and 82% of the atoms' spin on one N and one O, it has 3 Al at 1.74 to 2.01 Å and 1 N at 2.04 Å, and one N atom has moved 0.9 Å away from it. One pair of parabolas doesn't describe so long a move, so the phonons' energy, the Huang–Rhys factor and the barrier can't be trusted. In our tests in GaN, this method's emission peaks were 0.15 to 0.9 eV too low.", "Each charge's spin was chosen at a k-point that splits degenerate levels, and in PBEsol unless another came close there, so a higher one may be the true one. Only its likeliest places were calculated, so a lower one may have been missed. Only the nearest neighbours are listed, so longer bonds may be left out. HSE06 often makes so wide a gap too narrow, by a few tenths of an eV or, in the widest, by over 2 eV, so levels may lie further from one edge or both than is given, and one just inside the true gap may be missed. The edges' error also passes into the formation energies of charged states, and of those with a shallow or localised carrier.", "The functionals r²SCAN and HSE06 agree that this defect can turn positive (a donor level) or negative (an acceptor level), and that it is stable at a charge of +1, 0 and −2. A level counts here however deep it is, and needn't dope the crystal. Of the levels that can be compared, (+1/0) differs most: r²SCAN and HSE06 put it 22% and 20% of the way up their gaps, and differ by 2% of the gap. These results aren't independent: the hybrid starts from r²SCAN's structures and spins and tries no other charge, and r²SCAN takes HSE06's band edges. The defect wasn't calculated in DD-RSH-CAM.", "Across a series of dopants between the atoms in this crystal, r²SCAN, HSE06 and DD-RSH-CAM mostly agree on the trend of the levels that all three give as values. Among 12 dopants, 110 pairs of those levels have the same charges and lie at least 5% of the gap apart in some functional, and all three put 99 of these pairs in the same order. That leaves out any level that one of them doesn't settle, on which they may agree less. On whether a dopant can turn positive, negative, both or neither anywhere in the gap, they agree for 7 of the 10 whose stable charges all three give.", "The remaining notes are on the crystal's structure and ground state.", "Only estimates put some other structures of this formula higher, so one may still be lower. They rest partly on a stored DFT result in our DFT code's r²SCAN, and partly on structures that a learned potential relaxed, and DFT didn't."]}, "run_times": {"this_property": ["Our DFT code, r²SCAN single point (4 atoms, 320 k-points): 4 s on 4 vCPUs (AMD EPYC).", "Our DFT code, HSE06 single point (4 atoms, 144 k-points): 3 s on 16 vCPUs (AMD EPYC).", "Our DFT code, r²SCAN single point with band energies (4 atoms, 600 k-points, bands at 4 k-points): 4 s on 4 vCPUs (AMD EPYC).", "Our DFT code, r²SCAN DFPT Γ-point phonons, permittivity and Born charges with their ground state (4 atoms, 320 k-points, further k-points of its own for the field's response): 8 s on 4 vCPUs (Intel Xeon).", "pydefect, finite-size charge corrections, 23 runs: 2 to 3 s each on 4 vCPUs, summing to 51 s.", "Its runs, timed or not, include those on the perfect crystal, and any on an element, but not those behind its hull of competing phases."]}}